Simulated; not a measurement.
{"formula": "PbS", "space_group": "Fm-3m", "property": "sound speeds, the Debye temperature, and rough estimates of the thermal conductivity", "method": {"name": "Christoffel's equation for sound, starting from the crystal as relaxed in optB88-vdW", "program": "VASP 6.6.1", "run_in": "optB88-vdW", "by_quantity": ["Debye temperature, longitudinal speed of sound, transverse speed of sound: optB88-vdW, from the elastic constants"], "in_general": "The elastic constants, from strained cells in the ground state's own method, give the speeds and the Debye temperature. Cahill's model gives the conductivity of a glass, and Slack's formula a rough one for the crystal, with no scattering calculated and the anharmonicity guessed from Poisson's ratio. In our test on 51 measured crystals, with r²SCAN's elastic constants, Slack's was typically off by a factor of 2.6, either way. The ground state's own program gives the stresses. Our own scripts fit the elastic constants to them, and apply the published formulas."}, "structure": {"cell": {"a": 5.994}, "sites": [["Pb", "4a", 0, 0, 0], ["S", "4b", 0.5, 0.5, 0.5]], "relaxed_in": "optB88-vdW", "starting_structure": "a measured one from the Crystallography Open Database"}, "values": {"longitudinal_sound_speed_of_a_polycrystal_in_km/s": 3.63, "shear_sound_speed_of_a_polycrystal_in_km/s": 2.05, "Debye_mean_of_the_sound_speeds_in_km/s": 2.2, "highest_sound_speed_in_any_direction_in_km/s": 4.29, "lowest_sound_speed_in_any_direction_in_km/s": 1.61, "acoustic_impedance_of_a_polycrystal_in_MRayl": 26.8, "Debye_temperature_from_the_elastic_constants_in_K": 219, "least_lattice_thermal_conductivity_at_300_K_by_Cahill's_model_in_W/(m_K)": 0.46, "lattice_thermal_conductivity_at_300_K_by_Slack's_formula_in_W/(m_K)": 10.0}, "notes_on_the_results": {"notes": ["Sound, from the elastic constants by VASP's optB88-vdW: in a polycrystal 3.63 km/s lengthwise and 2.05 in shear, from a bulk modulus of 55.8 GPa, a shear modulus of 31.0 GPa and a density of 7.38 g/cm³. Its acoustic impedance is 26.8 MRayl.", "The three waves' speeds in km/s are 4.29, 1.61 and 1.61 along a. Over all directions they range from 1.61 to 4.29.", "Debye temperature: 219 K, from a mean speed of 2.20 km/s, which is over the single crystal's directions and weights the slowest waves most.", "Cahill's model gives 0.46 W/(m K) at 300 K for the conductivity that its lattice would have as a glass, which is roughly the least that it could have.", "Slack's formula gives 10 W/(m K) at 300 K, for 2 atoms in the primitive cell and a Grüneisen parameter of 1.58, which is only guessed from Poisson's ratio, 0.27. No scattering of phonons was calculated."]}, "run_times": {"this_calculation": ["The learned potential PET-OMat, finite-difference Hessian to precondition DFT's relaxation, 2 runs (2 atoms): 1 s each on 4 vCPUs.", "VASP, optB88-vdW relaxation in a fixed cell for the elastic constants, 2 runs (2 atoms, 7×7×7 k-mesh, 1 step): 18 to 23 s each on 16 vCPUs.", "Together these used 11 vCPU-minutes."]}}